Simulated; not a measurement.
{"formula": "RbPaN2", "space_group": "R-3m", "property": "Bader charges", "method": {"name": "r²SCAN, with Bader's analysis of the density", "program": "our DFT code", "known_error": "In our tests on over 100 crystals, our DFT code's and VASP's mean charges of an element differed by 0.01 e in the median, and by about 0.3 e at most, in perchlorates, where our DFT code's match a calculation with all the electrons."}, "notes": ["A Bader charge is not an oxidation state: in a salt it's usually smaller, and in an alloy it also counts how the atoms share the space.", "Our own script averages the atoms' charges, and gives any maximum of the density on a bond between two like atoms of a non-metal or metalloid to those atoms.", "The values leave out spin–orbit coupling.", "The remaining notes are on the crystal's structure and ground state.", "Few compounds of Pa have been made, so a missing competing phase is likelier than usual.", "The gap in r²SCAN is typically 20 to 30% too narrow, by our tests.", "With spin–orbit coupling a gap in r²SCAN is usually too narrow, so it needn't be nearer the real one than the gap without."], "values": {"mean_charges_e": {"Rb": 0.77, "Pa": 2.51, "N": -1.64}, "mean_basin_volumes_Å3": {"Rb": 24.9, "Pa": 17.6, "N": 16.6}}, "structure": {"cell": {"a": 3.608, "c": 20.133}, "sites": [["Rb", "3a", 0, 0, 0], ["Pa", "3b", 0, 0, 0.5], ["N", "6c", 0, 0, 0.2176]], "relaxed_in": "r²SCAN", "starting_structure": "a calculated one from the Alexandria database"}, "ground_state": {"method": "r²SCAN", "program": "our DFT code", "energy_above_hull_meV_per_atom": 0, "magnetic_order": "none"}, "run_times": {"this_property": ["Our DFT code, r²SCAN single point with Bader charges (4 atoms, 500 k-points): 10 s on 4 vCPUs (Intel Xeon)."]}}